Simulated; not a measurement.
{"formula": "C8H6Br4", "space_group": "P2_1/c", "property": "effective masses", "method": {"name": "r²SCAN+rVV10 without spin–orbit coupling or phonons, as the bare bands' conductivity masses, averaged over each edge's carriers at 300 K", "program": "The DFT code and BoltzTraP2 26.3.1", "known_error": "We have no test on crystals of molecules or on bands as narrow as its electrons', whose masses depend strongly on the functional, and whose real carriers often hop as small polarons."}, "notes": ["A carrier's mass is the harmonic mean over directions.", "The distance to the next band is the least at one k-point, among the states within 0.1 eV of the edge.", "Coordinates of k are in the reciprocal axes of the conventional cell.", "The remaining notes are on the crystal's structure and ground state.", "In a crystal of molecules, the gap in r²SCAN+rVV10 was typically 35 to 45% narrower than by G₀W₀ in our tests."], "structure": {"cell": {"a": 6.559, "b": 8.759, "c": 9.07, "beta": 103.64}, "sites": [["C", "4e", 0.0716, 0.1103, 0.115], ["C", "4e", 0.1352, 0.61, 0.4714], ["C", "4e", 0.1529, 0.2223, 0.2369], ["C", "4e", 0.2061, 0.5024, 0.5834], ["H", "4e", 0.0381, 0.2555, 0.2999], ["H", "4e", 0.298, 0.185, 0.313], ["H", "4e", 0.3678, 0.5049, 0.6479], ["Br", "4e", 0.2258, 0.0829, 0.6482], ["Br", "4e", 0.332, 0.7447, 0.9344]], "relaxed_in": "r²SCAN+rVV10", "starting_structure": "a measured one from the Crystallography Open Database"}, "values": {"electron_mass_mₑ": 4.1, "electron_masses_by_direction_mₑ": {"along b": 1.6, "at 8° from [10−1]": 19, "at 10° from [101]": 28}, "electron_density_of_states_mass_mₑ": 9.3, "effective_density_of_conduction_states_at_300_K_per_cm3": 7.1e+20, "conduction_bottom_at": "zone-boundary point k = (0, 0.5, 0)", "distance_to_the_next_conduction_band_eV": 0.0, "hole_mass_mₑ": 2.8, "hole_masses_by_direction_mₑ": {"along b": 1.2, "at 18° from [10−1]": 4.7, "along [101]": 19}, "hole_density_of_states_mass_mₑ": 5.7, "effective_density_of_valence_states_at_300_K_per_cm3": 3.4e+20, "valence_top_at": "zone-boundary point k = (0.5, 0, 0)", "distance_to_the_next_valence_band_eV": 0.0}, "ground_state": {"method": "r²SCAN+rVV10", "program": "dft", "energy_above_hull_meV_per_atom": 140, "magnetic_order": "none"}, "notes_on_the_results": {"notes": ["Two bands meet at the conduction bottom, to within 5 meV."]}, "run_times": {"this_property": ["r²SCAN+rVV10 single point with band energies, 6 runs (36 atoms, 24 k-points): from 7 s (bands at 1 k-point) to 52 s (bands at 320 k-points) on 16 vCPUs (Intel Xeon), summing to 3.0 min.", "BoltzTraP2, band interpolation and Boltzmann transport (36 atoms, 4 bands, 536 irreducible k-points): 6 s on 4 vCPUs (AMD EPYC).", "Together these used 48 vCPU-minutes."]}}